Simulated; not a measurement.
{"formula": "BaNb10SiO19", "space_group": "P6_3", "property": "surface energy and band edges", "of": {"face": "(1 0 -1 0)", "termination": "half a plane of Si2O2, with NbO at 0.33 Å beneath it as cut"}, "method": {"name": "r²SCAN on a slab, with HSE06 for the band edges that are marked so", "program": "dft"}, "notes": ["The cut leaves half of one plane on each side, and a face that ends in a whole plane can have very different values.", "The cut breaks 14.2 Nb–O (2.04 to 2.24 Å), 3.5 Nb–Nb (2.80 Å), 3.5 Si–O (1.62 Å) and 1.8 Ba–O (2.98 Å) bonds per nm², for the two new faces together.", "The slab is bare and stoichiometric. A learned potential (PET-OMat) chose its cut and starting positions, from which r²SCAN relaxed it, with its middle held.", "The remaining notes are on the crystal's structure and ground state.", "r²SCAN can choose the wrong magnetic order, or give one to a crystal that really has none."], "caution": "Some of these results are doubtful; see the notes after them.", "values": {"surface_energy_J_per_m2": null, "ionisation_energy_eV": null, "electron_affinity_eV": null}, "structure": {"cell": {"a": 7.772, "c": 14.521}, "sites": [["Ba", "2b", "1/3", "2/3", -0.0004], ["Nb", "2b", "1/3", "2/3", 0.2595], ["Nb", "6c", 0.0464, 0.8195, 0.4182], ["Nb", "6c", 0.1145, 0.639, 0.7528], ["Nb", "6c", 0.1368, 0.4503, 0.5917], ["Si", "2a", 0, 0, 0.2012], ["O", "2a", 0, 0, 0.3148], ["O", "6c", 0.0503, 0.7923, 0.9927], ["O", "6c", 0.079, 0.8508, 0.6716], ["O", "6c", 0.0953, 0.6427, 0.5101], ["O", "6c", 0.1001, 0.592, 0.1721], ["O", "6c", 0.1338, 0.4355, 0.839], ["O", "6c", 0.1587, 0.4245, 0.3292]], "relaxed_in": "r²SCAN", "starting_structure": "a calculated one from the Materials Project", "slab": {"atoms": 248, "thickness_A": 26.9, "surface_cell": {"a": 7.77, "b": 14.52, "gamma": 90.0}}}, "ground_state": {"method": "r²SCAN", "program": "dft", "energy_above_hull_meV_per_atom": 0, "magnetic_order": "antiferromagnetic"}, "notes_on_the_results": {"notes": ["The slab, or the cell that it's set against, may not have kept the crystal's state of spins and orbitals, since the slab has under a quarter of that cell's gap. So its figures are unreliable, and none is given as a value.", "The remaining notes are on the crystal's structure and ground state.", "Where a spin is spread over several atoms, as here, the gap in r²SCAN was typically about half of HSE06's in our tests."], "on_the_method": {"known_error": "None applies, since it gives no value."}}, "run_times": {"this_property": ["The learned potential PET-OMat, first guess at the structure, which DFT may not use (124 atoms): 23 s on 4 vCPUs (AMD EPYC).", "The learned potential PET-OMat, screening and relaxations of candidate slabs, 4 runs: from 8 s (at most 96 atoms) to 4.8 min (at most 200 atoms, 1 face) on 16 vCPUs, summing to 9.2 min.", "r²SCAN single point, 7 runs (spin-polarised): from 8.9 min (124 atoms, 175 k-points) to 1.8 h (248 atoms, 35 k-points, cell with vacuum) on 32 vCPUs, summing to 5.6 h.", "r²SCAN single point, 10 runs (spin-polarised): from 2.6 min (124 atoms, 6 k-points, cell with vacuum) to 13 min (248 atoms, 8 k-points, cell with vacuum) on 16 vCPUs, summing to 57 min.", "r²SCAN relaxation in a fixed cell, 5 runs (124 atoms, spin-polarised, cell with vacuum): from 7.8 min (6 k-points, 11 steps) to 17 min (6 k-points, 22 steps) on 16 vCPUs (AMD EPYC), summing to 57 min.", "r²SCAN relaxation in a fixed cell, 4 runs (248 atoms, spin-polarised, cell with vacuum): from 16 min (6 k-points, 16 steps) to 84 min (15 k-points, 12 steps) on 32 vCPUs, summing to 3.1 h.", "r²SCAN single point with band energies, 2 runs (248 atoms, 35 k-points, bands at 17 k-points, spin-polarised, cell with vacuum): 69 to 79 min each on 32 vCPUs (Intel Xeon).", "r²SCAN single point with band energies, 3 runs (spin-polarised): from 29 s (124 atoms, 4 k-points, bands at 1 k-point) to 22 min (248 atoms, 8 k-points, bands at 14 k-points, cell with vacuum) on 16 vCPUs (AMD EPYC), summing to 24 min.", "HSE06 single point with band energies (124 atoms, 4 k-points, bands at 3 k-points, spin-polarised): 12 min on 32 vCPUs (AMD EPYC).", "HSE06 single point, 3 runs (124 atoms, 6 k-points, spin-polarised, cell with vacuum): 19 to 50 min each on 32 vCPUs (Intel Xeon), summing to 95 min.", "Together these used 455 vCPU-hours.", "These runs were for 4 cuts of its faces together."]}}